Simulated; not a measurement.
{"material": "amorphous Ta₅₁Zr₄₉ oxide", "family": "optical oxide films and glasses", "design": {"base": "Ta", "second": "Zr", "second_percent": 49, "third": null, "third_percent": 0, "fourth": null, "fourth_percent": 0}, "nominal_atomic_percent": {"O": 69.28, "Ta": 15.67, "Zr": 15.05}, "method": "One cell of this glass, which learned potentials quenched from the melt and DFT then relaxed. One cell's values scatter about the glass's. Springs kept the hot anions from pairing. So fast a quench leaves more disorder than a real glass has, and the composition may really crystallise or unmix. VASP then calculated the cells in r²SCAN+rVV10 at one k-point, without spin. A cell counts as relaxed if no force is over 0.15 eV/Å. A learned potential proposes how the ions follow a strain or a field, and directions in which it slides are pinned. That can leave one cell's modulus a fifth too high. The moduli are Voigt's averages, an upper bound. Neighbours are counted within 1.32 times the cation's usual distance to its three nearest anions, and their means are over the cations. The mean bond length averages each kind of bond's median. The formation energy is from the elements' crystals and molecules, whose runs had their own cutoff and k-meshes, with no correction. The electrons' responses are plain r²SCAN's. The spectrum is of independent electrons on a finer mesh, with the empty bands raised by HSE06's shift. Tauc's line is fitted where α is 30,000 to 200,000 per cm, and no gap is given where it ends well below the cells' lowest transitions. The index is at 633 nm, from ε∞ in a finite field, with that spectrum's dispersion.", "check_against_measurements": {"summary": "Against measurements on dense films and bulk glasses of oxides and oxynitrides, this method's mean error, and its root-mean-square error in a change, were: density 1% low and 5% (45 cases); Young's modulus 18% low and 21% (29 cases); index 1% high and 3% (34 cases); dielectric constant κ 3% low and 37% (76 cases); Tauc gap 13% low and 23% (31 cases, and 1 with no value). Over amorphous materials of all sorts, they were 1% high and 2% for 50 bond lengths, and 1% high and 13% for 53 coordination numbers. No formation energy or thermal conductivity was compared.", "properties": {"density": {"bar": "met", "least_change_taken_as_resolved": "12%"}, "Young's modulus": {"bar": "missed, with an error in a change of 21% (23% among films), against a bar of 11% and 64% for predicting no change", "least_change_taken_as_resolved": "26%"}, "refractive index": {"bar": "missed, with an error in a change of 4.1% among films, against a bar of 3.5% and 19% for predicting no change", "least_change_taken_as_resolved": "7%"}, "dielectric constant κ": {"bar": "missed, with an error in a change of 37% (45% among films), against a bar of 15% and 90% for predicting no change", "least_change_taken_as_resolved": "57%"}, "Tauc gap": {"bar": "missed, with an error in a change of 23%, against a bar of 9% and 39% for predicting no change", "least_change_taken_as_resolved": "26%"}, "mean bond length": {"bar": "missed, with an error in a change of 2.7% among films, against a bar of 2% and 22% for predicting no change", "least_change_taken_as_resolved": "4%"}, "mean coordination number": {"bar": "missed, with an error in a change of 13% (15% among films), against a bar of 10% and 69% for predicting no change", "least_change_taken_as_resolved": "17%"}}}, "known_limit": "In the comparison with measurements, five of nine films with much La or Zr had a calculated κ of 1.6 to 1.8 times the measured one, though two of LaLuO₃ had a third too little. So a rise in κ that comes from adding either may not be real.", "atoms_in_the_cell": {"O": 72, "Ta": 16, "Zr": 16}, "density_g_per_cm3": 6.925, "youngs_modulus_gpa": 115.681, "mean_coordination": 6.281, "mean_bond_length_angstrom": 2.071, "formation_energy_ev_per_atom": -3.34, "static_dielectric_constant": 19.666, "refractive_index": 2.175, "tauc_gap_ev": 4.817, "bulk_modulus_gpa": 97.12, "shear_modulus_gpa": 44.442, "electronic_dielectric_constant": 4.55, "hse06_gap_between_levels_at_gamma_ev": 4.622, "failures": [], "structure_from_the_learned_potential": {"cubic_cell_side_angstrom": 11.006, "positions_angstrom": {"O": [[5.711, 9.096, 2.834], [10.342, 4.028, 0.138], [9.502, 5.024, 3.097], [7.232, 10.84, 7.179], [7.792, 10.832, 1.882], [4.18, 10.412, 7.458], [1.49, 5.792, 1.913], [3.497, 3.798, 3.392], [4.074, 2.416, 5.985], [5.081, 4.783, 6.087], [5.277, 3.688, 8.873], [3.054, 6.276, 9.293], [4.153, 10.0, 0.833], [1.211, 9.858, 1.48], [6.104, 4.117, 2.868], [10.563, 10.035, 3.76], [5.783, 2.811, 0.263], [10.236, 7.461, 5.009], [0.692, 1.716, 10.184], [1.694, 8.628, 10.27], [4.068, 4.66, 0.873], [1.853, 1.695, 7.422], [2.221, 11.002, 9.702], [8.181, 0.303, 4.38], [5.787, 5.872, 8.469], [8.197, 8.107, 3.086], [6.118, 0.087, 10.077], [1.717, 2.873, 4.894], [0.588, 3.555, 2.373], [7.384, 3.225, 5.599], [5.032, 8.573, 9.881], [2.084, 4.413, 6.828], [8.332, 6.729, 9.374], [7.68, 6.101, 4.831], [10.83, 3.996, 8.641], [8.756, 8.178, 6.848], [8.388, 4.011, 9.552], [2.065, 7.542, 6.896], [9.68, 10.545, 6.415], [7.927, 1.634, 10.341], [9.75, 9.105, 0.328], [5.215, 6.691, 2.704], [0.286, 6.427, 10.499], [10.957, 9.015, 8.635], [0.582, 0.997, 2.772], [4.602, 8.17, 5.362], [10.041, 2.106, 5.18], [9.736, 2.054, 7.685], [7.166, 8.356, 0.462], [2.875, 3.68, 9.726], [9.683, 0.07, 9.348], [7.856, 9.24, 9.258], [5.102, 10.958, 5.15], [2.071, 8.305, 3.339], [5.624, 6.387, 10.809], [6.15, 8.203, 7.593], [8.924, 5.989, 0.681], [3.098, 2.179, 1.542], [8.5, 2.581, 2.687], [5.457, 1.423, 2.743], [8.003, 5.281, 7.213], [10.603, 7.267, 2.038], [6.937, 2.362, 7.831], [2.07, 9.787, 5.328], [7.004, 9.172, 5.087], [9.923, 0.645, 0.708], [3.306, 7.289, 1.086], [10.482, 6.407, 7.929], [10.35, 4.743, 5.766], [2.716, 0.617, 3.846], [4.218, 1.414, 9.355], [2.964, 6.029, 4.603]], "Ta": [[9.704, 5.342, 9.613], [1.408, 10.206, 3.403], [9.29, 9.591, 8.032], [5.824, 9.756, 6.642], [6.164, 1.982, 9.6], [2.758, 7.899, 5.244], [8.847, 7.761, 1.327], [9.431, 6.264, 6.248], [1.869, 2.402, 2.977], [6.596, 7.44, 9.353], [6.451, 4.264, 7.292], [10.638, 5.159, 1.673], [2.332, 1.985, 9.228], [4.895, 2.979, 1.903], [4.336, 5.132, 9.923], [3.291, 4.108, 5.523]], "Zr": [[6.355, 7.461, 4.129], [9.768, 2.39, 9.76], [0.224, 3.117, 6.569], [9.136, 9.153, 4.936], [8.445, 1.481, 6.246], [3.413, 5.753, 2.485], [1.362, 7.779, 1.069], [9.462, 0.939, 2.725], [7.844, 4.089, 3.815], [1.247, 7.258, 8.81], [0.39, 10.492, 10.514], [6.387, 10.833, 3.45], [4.147, 10.349, 9.937], [8.122, 10.619, 10.88], [3.303, 0.613, 5.912], [5.097, 8.233, 1.052]]}}, "structure_relaxed_by_dft": {"cubic_cell_side_angstrom": 10.971, "positions_angstrom": {"O": [[5.681, 9.06, 2.838], [10.292, 4.006, 0.119], [9.478, 5.047, 3.067], [7.227, 10.775, 7.194], [7.775, 10.77, 1.892], [4.164, 10.359, 7.468], [1.492, 5.787, 1.946], [3.52, 3.769, 3.378], [4.064, 2.409, 5.981], [5.09, 4.796, 6.038], [5.21, 3.633, 8.779], [3.094, 6.256, 9.254], [4.061, 9.938, 0.853], [1.182, 9.834, 1.456], [6.103, 4.129, 2.844], [10.535, 10.02, 3.75], [5.759, 2.84, 0.211], [10.258, 7.45, 4.985], [0.676, 1.711, 10.208], [1.773, 8.599, 10.223], [4.063, 4.644, 0.884], [1.822, 1.692, 7.38], [2.143, 10.964, 9.582], [8.154, 0.301, 4.38], [5.816, 5.802, 8.483], [8.179, 8.09, 3.099], [6.036, 0.065, 10.081], [1.7, 2.956, 4.864], [0.566, 3.538, 2.329], [7.373, 3.22, 5.571], [5.011, 8.544, 9.856], [2.111, 4.415, 6.861], [8.337, 6.727, 9.331], [7.693, 6.102, 4.828], [10.835, 3.962, 8.61], [8.737, 8.142, 6.813], [8.356, 4.003, 9.488], [2.044, 7.524, 6.879], [9.67, 10.508, 6.408], [7.858, 1.616, 10.265], [9.706, 9.111, 0.325], [5.212, 6.662, 2.708], [0.324, 6.391, 10.491], [10.912, 8.945, 8.649], [0.596, 0.996, 2.725], [4.576, 8.149, 5.364], [10.026, 2.082, 5.157], [9.686, 2.052, 7.671], [7.145, 8.325, 0.46], [2.86, 3.682, 9.72], [9.635, 0.071, 9.311], [7.806, 9.207, 9.236], [5.075, 10.913, 5.159], [2.097, 8.3, 3.306], [5.626, 6.363, 10.793], [6.128, 8.131, 7.564], [8.912, 5.987, 0.65], [3.095, 2.177, 1.514], [8.468, 2.577, 2.68], [5.453, 1.412, 2.706], [8.011, 5.25, 7.181], [10.584, 7.27, 2.019], [6.891, 2.322, 7.774], [2.055, 9.767, 5.3], [6.979, 9.15, 5.083], [9.845, 0.704, 0.687], [3.312, 7.222, 1.068], [10.473, 6.369, 7.903], [10.338, 4.721, 5.717], [2.694, 0.669, 3.866], [4.142, 1.388, 9.352], [2.939, 6.0, 4.604]], "Ta": [[9.681, 5.331, 9.568], [1.408, 10.204, 3.382], [9.264, 9.555, 8.023], [5.804, 9.709, 6.643], [6.092, 1.942, 9.535], [2.731, 7.877, 5.219], [8.832, 7.754, 1.335], [9.421, 6.242, 6.213], [1.876, 2.416, 2.958], [6.585, 7.423, 9.339], [6.442, 4.235, 7.253], [10.622, 5.154, 1.643], [2.278, 2.004, 9.204], [4.9, 2.982, 1.877], [4.35, 5.089, 9.891], [3.284, 4.112, 5.522]], "Zr": [[6.323, 7.436, 4.145], [9.715, 2.379, 9.757], [0.224, 3.105, 6.558], [9.118, 9.115, 4.923], [8.42, 1.466, 6.229], [3.416, 5.728, 2.493], [1.392, 7.764, 1.066], [9.443, 0.945, 2.72], [7.839, 4.096, 3.795], [1.279, 7.22, 8.787], [0.364, 10.472, 10.494], [6.36, 10.798, 3.451], [4.045, 10.276, 9.915], [8.05, 10.592, 10.848], [3.282, 0.61, 5.931], [5.083, 8.2, 1.055]]}}, "run_times": ["melt and quench on the learned potential PET-MAD-S 1.6 (with VASP's single points, to correct its pressure), 6 runs (101 to 104 atoms): 6,889 to 23,918 s each on 4 vCPUs (AMD EPYC).", "r²SCAN+rVV10 relaxation in VASP, 6 runs (101 to 104 atoms): 391 to 1,819 s each on 16 vCPUs (AMD EPYC, Intel Xeon).", "r²SCAN response to a field in VASP, 4 runs (101 to 104 atoms): 2,574 to 5,003 s each on 16 vCPUs (AMD EPYC).", "r²SCAN+rVV10 force constants in VASP, 4 runs (101 to 104 atoms): 647 to 906 s each on 16 vCPUs (AMD EPYC).", "r²SCAN+rVV10 elastic constants in VASP, 6 runs (101 to 104 atoms): 787 to 1,692 s each on 16 vCPUs (AMD EPYC, Intel Xeon).", "HSE06 levels in VASP, 4 runs (101 to 104 atoms): 177 to 299 s each on 16 vCPUs (AMD EPYC, Intel Xeon).", "r²SCAN optical spectrum in VASP, 4 runs (101 to 104 atoms): 680 to 1,170 s each on 16 vCPUs (AMD EPYC)."]}